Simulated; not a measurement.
{"formula": "Ag6SeF5", "space_group": "C2/m", "property": "orbital make-up of the electronic states", "method": {"name": "r²SCAN, with Löwdin's projections of the states", "program": "our DFT code", "known_error": "In our tests on 61 crystals, our DFT code and VASP agreed within 0.05 eV on a centre and 1 point on a share nine times in ten, but another choice of orbitals often changes a share by 10 to 60% of itself, and typically moves a centre by 0.1 eV, or by 0.3 for an early metal's d and 0.7 for a metal's p."}, "notes": ["Our DFT code projects the states on free atoms' orbitals, made orthogonal by Löwdin's method, and our own script averages over energy, so counts and shares are approximate.", "A shell's centre is the mean energy of the middle 80% of its filled states, over all its element's atoms, and its marks are the means around their 10% and 90% points. Its count includes its share of the bonds, so a formally empty shell has one too.", "What a shell has below the lowest energy that is counted, as in the 2s bands of N, O and F, is left out, so its count can be short.", "Energies are from the Fermi level, and states are counted down to −12 eV. A shell may have gaps between its marks, so its centre is a mean and needn't be a level. Weight in a distant band can pull a mark far out, and the centre too.", "Densities of states are of both spins, and are converged to about 5%, except beside narrow peaks and in dips. Those at the Fermi level are averaged over about 0.1 eV, so beside a steep edge they take in its tail.", "The rest of the states lies in shells that aren't named, such as most elements' outer s, or in no orbital, as between the atoms. Most metals' empty p shells aren't projected on, so their neighbours' counts and shares take in part of that weight.", "These states are calculated without spin–orbit coupling, which would split Se 4p."], "structure": {"cell": {"a": 6.448, "b": 11.681, "c": 5.252, "beta": 111.6}, "sites": [["Ag", "4i", 0.2376, 0, 0.6936], ["Ag", "8j", 0.2461, 0.1702, 0.2344], ["Se", "2a", 0, 0, 0], ["F", "2d", 0, 0.5, 0.5], ["F", "4g", 0, 0.3466, 0], ["F", "4h", 0, 0.2008, 0.5]], "relaxed_in": "r²SCAN", "starting_structure": "a calculated one from the Alexandria database"}, "values": {"filled_shells": {"Ag 4d": {"electrons_per_atom": 9.8, "centre_eV": -2.57, "lower_mark_eV": -4.6, "upper_mark_eV": -1.4}, "Se 4p": {"electrons_per_atom": 4.6, "centre_eV": -3.32, "lower_mark_eV": -5.7, "upper_mark_eV": -0.2}, "F 2p": {"electrons_per_atom": 5.7, "centre_eV": -4.18, "lower_mark_eV": -5.5, "upper_mark_eV": -1.6}}, "states_at_the_fermi_level_per_eV_per_atom": 0.52, "mean_states_per_eV_per_atom_in_ranges_from_the_fermi_level": {"−1.5 to 0 eV": 0.53, "−0.3 to 0 eV": 0.66, "0 to 0.3 eV": 0.28, "0 to 1.5 eV": 0.065}, "shares_at_the_fermi_level_percent": {"Ag 4d": 47, "Se 4p": 30, "F 2p": 16, "the rest": 8}, "states_at_the_fermi_level_per_eV_per_atom_of_its_element": {"Ag 4d": 0.48, "Se 4p": 1.88, "F 2p": 0.19}}, "ground_state": {"method": "r²SCAN", "program": "our DFT code", "energy_above_hull_meV_per_atom": 24, "magnetic_order": "none"}, "notes_on_the_results": {"notes": ["Within 1.5 eV of the Fermi level the density of states, per eV and atom and averaged over about 0.1 eV, is highest (1.24) at the lower end of that range. Unaveraged, it is under 0.002, as in a gap or a very light band, from about +0.33 to +0.63 eV."]}, "run_times": {"this_property": ["Our DFT code, r²SCAN single point with density of states (12 atoms, 7×7×7 k-mesh, 2,016-point k-mesh for the density of states): 40 s on 16 vCPUs (AMD EPYC)."]}}